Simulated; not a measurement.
{"material": "Ta₂C on H-terminated diamond(001)", "family": "contacts to diamond", "design": {"semiconductor": "diamond", "face": "(001)", "contact": "Ta2C", "termination": "H"}, "name": "Ta₂C on H-terminated diamond(001)", "semiconductor": "diamond", "semiconductor_face": "(001)", "contact": "Ta2C", "contact_structure": "relaxed from COD 8101059", "contact_space_group": "P-3m1", "spin": "none, so any magnetic order is left out", "terminating_element": "H", "segregated_element": null, "method": "Periodic cells of alternating semiconductor and contact, each with two interfaces and its own orientation of the contact, which takes the strain. The learned potential PET-MAD chose each cell's endings and arrangement. Our DFT code then relaxed all but the semiconductor's middle in r²SCAN (PAW, 480 eV). The shape in which the cell was searched couldn't hold the diamond's dimers in straight rows, so after its relaxation it was doubled, its dimers were aligned, and the potential and then r²SCAN relaxed it again, on the same k-points. A barrier joins r²SCAN's Fermi level to the bulk's HSE06 band edges through the electrostatic potential in that middle, with spin–orbit coupling in the valence edge. It and the interface energy are means of the cell's two interfaces. The interface energy is against the bulk semiconductor and the strained contact, whose strain energy is the learned potential's, at the chemical potentials given, which are in the middle of any range that is left free, and against the pure element for any added atoms. That with no reservoir has each cell at the potentials that favour it least, of those that the two crystals allow. A relaxation has settled once its forces are under 0.12 eV/Å and the next step promises under 0.03 eV, or once they are under 0.35 eV/Å and two steps have gained under 0.03 eV.", "check_against_measurements": {"summary": "This method failed its comparison with measurements on such contacts. Against published hole barriers of 38 contacts on bare or terminated diamond, it was 0.62 eV off (root mean square), and 0.31 eV too high on average. The difference between two contacts or terminations was 0.66 eV off, which ties with the 0.67 eV of predicting none. Compounds and interface energies are unchecked. That comparison came before terminated faces were made to keep their order, and a rerun of most of those cases was no better. The calculated gap is 5.30 eV, against a measured 5.47 (as quoted by Baumann and Nemanich, Journal of Applied Physics 83, 2072, 1998). So these values are this method's, and aren't known to be a real contact's.", "properties": {}}, "notes": ["with one cell, the barrier is that of the arrangement found, and another search could give a different one", "every interface is clean and at 0 K; the search lets the outer 3 to 4 Å of each crystal mix, which for a reactive metal can take up most or all of the contact, as that may be only 11 Å thick", "the search is short and can miss the lowest arrangement, and the barriers have no image lowering or band bending", "the k-mesh is shifted to leave out the zone's centre, so states at a band's very edge aren't sampled; a negative barrier means that the Fermi level lies in the band, and its size is rough", "VASP supplied the band edges' small steps from the k-mesh to the true extrema, and the spin–orbit shift", "each face has one terminating atom for each of its outer atoms, and the search favoured arrangements that keep that layer on it under the contact"], "caution": "Some of these results are doubtful; see the notes after them.", "electron_barrier_eV": 4.88, "hole_barrier_eV": 0.41, "hse06_band_gap_eV": 5.3, "interface_energy_J_per_m2": 3.43, "interface_energy_with_no_reservoir_J_per_m2": 3.43, "values_are": "means over the cells", "cells_without_a_result": 0, "barrier_standard_error_eV": 0.14, "barrier_standard_error_is": "from the 0.14 eV by which such a contact's cells usually scatter", "chemical_potentials_against_the_elements_eV": {"C": 0.0, "Ta": -1.1}, "cells": [{"contact_face": "(0001)", "contact_strains_percent": [-2.9, -6.5], "area_angstrom2": 76.1, "formula": "C294H24Ta60", "electron_barrier_eV": 4.88, "hole_barrier_eV": 0.41, "interface_energy_J_per_m2": 3.43, "k_mesh": [6, 2, 1], "largest_force_eV_per_angstrom": 0.328, "relaxation_settled": true, "thickest_mixed_layer_angstrom": 0.0, "contact_atoms": 90, "contact_atoms_over_3.6_angstrom_from_the_semiconductors": 90, "structure_from_the_learned_potential": {"lattice_angstrom": [[-5.035, 0.0, 0.0], [-5.035, -15.106, 0.0], [1.096, 3.258, 39.478]], "species": ["Ta", "Ta", "Ta", "Ta", "Ta", "C", "C", "C", "C", "C", "Ta", "Ta", "Ta", "Ta", "Ta", "H", "H", "H", "H", "H", "H", "C", "C", "C", "C", "C", "C", "C", "C", "C", "C", "C", "C", "C", "C", "C", "C", "C", "C", "C", "C", "C", "C", "C", "C", "C", "C", "C", "C", "C", "C", "C", "C", "C", "C", "C", "C", "C", "C", "C", "C", "C", "C", "C", "C", "C", "C", "C", "C", "C", "C", "C", "C", "C", "C", "C", "C", "C", "C", "C", "C", "C", "C", "C", "C", "C", "C", "C", "C", "C", "C", "C", "C", "C", "C", "C", "C", "C", "C", "C", "C", "C", "C", "C", "C", "C", "C", "C", "C", "C", "C", "C", "C", "C", "C", "C", "C", "C", "C", "C", "C", "C", "C", "C", "C", "C", "C", "C", "C", "C", "C", "C", "C", "C", "C", "C", "C", "C", "C", "C", "C", "C", "C", "C", "C", "C", "C", "C", "C", "C", "C", "C", "C", "H", "H", "H", "H", "H", "H", "Ta", "Ta", "Ta", "Ta", "Ta", "C", "C", "C", "C", "C", "Ta", "Ta", "Ta", "Ta", "Ta", "Ta", "Ta", "Ta", "Ta", "Ta", "C", "C", "C", "C", "C", "Ta", "Ta", "Ta", "Ta", "Ta", "Ta", "Ta", "Ta", "Ta", "Ta", "C", "C", "C", "C", "C", "Ta", "Ta", "Ta", "Ta", "Ta", "H", "H", "H", "H", "H", "H", "C", "C", "C", "C", "C", "C", "C", "C", "C", "C", "C", "C", "C", "C", "C", "C", "C", "C", "C", "C", "C", "C", "C", "C", "C", "C", "C", "C", "C", "C", "C", "C", "C", "C", "C", "C", "C", "C", "C", "C", "C", "C", "C", "C", "C", "C", "C", "C", "C", "C", "C", "C", "C", "C", "C", "C", "C", "C", "C", "C", "C", "C", "C", "C", "C", "C", "C", "C", "C", "C", "C", "C", "C", "C", "C", "C", "C", "C", "C", "C", "C", "C", "C", "C", "C", "C", "C", "C", "C", "C", "C", "C", "C", "C", "C", "C", "C", "C", "C", "C", "C", "C", "C", "C", "C", "C", "C", "C", "C", "C", "C", "C", "C", "C", "C", "C", "C", "C", "C", "C", "C", "C", "C", "C", "C", "C", "C", "C", "C", "C", "C", "C", "H", "H", "H", "H", "H", "H", "Ta", "Ta", "Ta", "Ta", "Ta", "C", "C", "C", "C", "C", "Ta", "Ta", "Ta", "Ta", "Ta", "Ta", "Ta", "Ta", "Ta", "Ta", "C", "C", "C", "C", "C", "Ta", "Ta", "Ta", "Ta", "Ta"], "cartesian_positions_angstrom": [[-2.178, -0.231, -15.483], [-4.695, -4.763, -15.483], [-2.177, -3.252, -15.483], [-2.177, -6.274, -15.482], [-4.695, -1.742, -15.483], [-3.002, -4.763, -14.182], [-0.485, -0.231, -14.183], [-3.002, -1.742, -14.182], [-5.52, -6.274, -14.182], [-5.52, -3.252, -14.182], [-6.346, -4.763, -12.894], [-3.829, -0.234, -12.894], [-3.828, -6.274, -12.893], [-1.309, -1.741, -12.893], [-3.828, -3.255, -12.893], [-3.739, -6.294, -9.846], [-3.761, -3.775, -9.839], [-6.307, -3.78, -9.826], [-6.31, -6.296, -9.835], [-3.78, -1.256, -9.829], [-1.282, -1.262, -9.822], [-6.742, -3.778, -8.821], [-3.315, -6.294, -8.831], [-3.326, -3.775, -8.829], [-3.336, -1.26, -8.826], [-6.739, -6.294, -8.828], [-1.722, -1.262, -8.815], [-3.679, 0.0, -8.013], [-1.355, -0.003, -8.017], [-1.354, -2.518, -8.011], [-3.682, -2.519, -8.015], [-6.385, -5.038, -8.015], [-3.686, -5.038, -8.023], [-2.518, 0.005, -7.025], [-2.519, -2.522, -7.025], [-5.035, -5.038, -7.21], [-2.518, -5.032, -7.027], [-7.551, -7.55, -7.031], [-5.035, -2.517, -7.206], [-2.52, -1.259, -6.169], [-2.517, -3.776, -6.176], [-5.033, -6.293, -6.282], [-2.517, -6.294, -6.18], [-5.034, -3.778, -6.287], [-5.039, -1.259, -6.278], [-3.797, -1.259, -5.335], [-1.245, -1.26, -5.335], [-3.793, -3.775, -5.342], [-1.24, -3.773, -5.341], [-3.79, -6.295, -5.34], [-6.278, -6.294, -5.342], [-1.241, -2.517, -4.449], [-3.794, 0.0, -4.45], [-3.794, -5.034, -4.452], [-3.794, -2.518, -4.45], [-1.241, -0.001, -4.45], [-6.277, -5.033, -4.453], [-5.036, -5.036, -3.561], [-5.036, -2.518, -3.561], [-2.518, -5.036, -3.561], [-2.518, -2.518, -3.561], [-2.518, 0.0, -3.561], [0.0, 0.0, -3.561], [-5.036, -3.777, -2.67], [-5.036, -1.259, -2.67], [-2.518, -3.777, -2.67], [-2.518, -1.259, -2.67], [-5.036, -6.294, -2.67], [-2.518, -6.294, -2.67], [-3.777, -6.294, -1.78], [-3.777, -3.777, -1.78], [-6.294, -6.294, -1.78], [-6.294, -3.777, -1.78], [-1.259, -1.259, -1.78], [-3.777, -1.259, -1.78], [-3.777, -5.036, -0.89], [-3.777, -2.518, -0.89], [-6.294, -5.036, -0.89], [-1.259, -2.518, -0.89], [-1.259, 0.0, -0.89], [-3.777, 0.0, -0.89], [-2.518, -7.553, 0.0], [-2.518, -5.036, 0.0], [-5.036, -7.553, 0.0], [-5.036, -5.036, 0.0], [-5.036, -2.518, 0.0], [-2.518, -2.518, 0.0], [-2.518, -6.294, 0.89], [-2.518, -3.777, 0.89], [-5.036, -6.294, 0.89], [-5.036, -3.777, 0.89], [-5.036, -1.259, 0.89], [-2.518, -1.259, 0.89], [-3.777, -1.259, 1.78], [-6.294, -6.294, 1.78], [-1.259, -1.259, 1.78], [-3.777, -6.294, 1.78], [-3.777, -3.777, 1.78], [-1.259, -3.777, 1.78], [-6.294, -7.553, 2.67], [-6.294, -5.036, 2.67], [-3.777, -7.553, 2.67], [-3.777, -5.036, 2.67], [-3.777, -2.518, 2.67], [-1.259, -2.518, 2.67], [-2.518, -2.518, 3.561], [-5.036, -7.553, 3.561], [-5.036, -2.518, 3.561], [-2.518, -7.553, 3.561], [-2.518, -5.036, 3.561], [-5.036, -5.036, 3.561], [-5.037, -1.263, 4.441], [-5.037, -3.777, 4.445], [-5.038, -6.295, 4.445], [-2.522, -3.775, 4.457], [-2.518, -1.26, 4.451], [-2.519, -6.292, 4.46], [-3.793, -3.776, 5.341], [-1.248, -1.256, 5.338], [-1.249, -3.777, 5.338], [-3.79, -1.258, 5.336], [-3.794, -6.291, 5.339], [-6.281, -6.293, 5.341], [-1.245, -2.517, 6.226], [-3.791, -2.516, 6.229], [-3.798, -5.035, 6.23], [-1.248, 0.002, 6.231], [-6.276, -5.034, 6.227], [-3.792, 0.0, 6.229], [-0.002, 0.002, 7.17], [-5.037, -2.517, 7.166], [-2.518, -5.035, 7.062], [-5.038, -5.033, 7.171], [-2.517, -2.515, 7.065], [-2.52, 0.0, 7.066], [-2.518, -6.292, 7.919], [-5.04, -1.26, 8.095], [-5.037, -3.775, 8.096], [-2.52, -3.776, 7.91], [-5.036, -6.296, 8.093], [-2.52, -1.26, 7.916], [-6.388, -6.295, 8.903], [-3.685, -6.293, 8.909], [-3.685, -1.265, 8.899], [-6.389, -3.776, 8.902], [-1.357, -1.259, 8.907], [-3.686, -3.774, 8.904], [-1.713, -5.036, 9.708], [-3.334, -0.003, 9.706], [-1.716, -0.0, 9.719], [-6.752, -2.518, 9.714], [-3.329, -5.033, 9.716], [-3.334, -2.517, 9.718], [-3.778, -0.002, 10.708], [-1.282, 0.001, 10.729], [-6.324, -5.04, 10.716], [-1.286, -2.516, 10.724], [-3.771, -2.509, 10.723], [-3.754, -5.031, 10.729], [-3.753, -7.545, 13.828], [-1.233, -3.012, 13.828], [-3.752, -4.526, 13.828], [-6.268, -6.034, 13.829], [-3.752, -1.504, 13.83], [-7.097, -7.548, 15.116], [-2.061, -4.526, 15.116], [-4.579, -3.016, 15.117], [-2.061, -1.506, 15.117], [-4.578, -6.037, 15.117], [-5.406, -7.55, 16.418], [-5.406, -1.507, 16.419], [-5.406, -4.529, 16.419], [-2.888, -6.039, 16.419], [-2.888, -3.018, 16.418], [-3.673, -4.526, 18.899], [-1.156, -3.015, 18.899], [-3.673, -1.504, 18.899], [-3.674, -7.547, 18.899], [-6.191, -6.036, 18.899], [-4.5, -6.036, 20.207], [-1.982, -4.526, 20.207], [-4.5, -3.015, 20.207], [-1.982, -1.504, 20.207], [-7.017, -7.547, 20.207], [-5.327, -4.527, 21.516], [-2.809, -3.016, 21.516], [-5.327, -1.506, 21.516], [-5.327, -7.548, 21.516], [-2.809, -6.038, 21.516], [-4.695, -7.784, -15.484], [-7.213, -12.316, -15.484], [-4.695, -10.806, -15.483], [-4.694, -13.827, -15.483], [-7.212, -9.295, -15.483], [-5.52, -12.316, -14.183], [-3.003, -7.784, -14.182], [-5.52, -9.296, -14.182], [-8.038, -13.827, -14.182], [-8.038, -10.806, -14.182], [-8.864, -12.316, -12.895], [-6.346, -7.787, -12.894], [-6.344, -13.827, -12.893], [-3.828, -9.294, -12.893], [-6.345, -10.808, -12.893], [-6.318, -13.843, -9.839], [-6.318, -11.323, -9.846], [-8.784, -11.33, -9.834], [-8.794, -13.847, -9.832], [-6.311, -8.807, -9.837], [-3.746, -8.814, -9.842], [-8.356, -11.334, -8.826], [-6.744, -13.846, -8.825], [-6.745, -11.328, -8.834], [-6.74, -8.81, -8.83], [-8.363, -13.848, -8.826], [-3.321, -8.812, -8.828], [-6.391, -7.552, -8.02], [-3.676, -7.551, -8.025], [-3.673, -10.074, -8.023], [-6.39, -10.071, -8.025], [-8.718, -12.588, -8.018], [-6.38, -12.583, -8.021], [-5.033, -7.551, -7.218], [-5.032, -10.075, -7.22], [-7.55, -12.593, -7.028], [-5.03, -12.586, -7.208], [-10.071, -15.11, -7.209], [-7.548, -10.073, -7.032], [-5.035, -8.813, -6.294], [-5.033, -11.329, -6.282], [-7.549, -13.848, -6.175], [-5.034, -13.848, -6.287], [-7.551, -11.33, -6.182], [-7.552, -8.812, -6.182], [-6.277, -8.812, -5.344], [-3.793, -8.814, -5.345], [-6.278, -11.329, -5.342], [-3.789, -11.331, -5.342], [-6.274, -13.85, -5.34], [-8.828, -13.85, -5.343], [-3.791, -10.072, -4.451], [-6.28, -7.553, -4.451], [-6.277, -12.59, -4.452], [-6.28, -10.071, -4.451], [-3.791, -7.554, -4.451], [-8.829, -12.591, -4.453], [-7.553, -12.589, -3.561], [-7.553, -10.071, -3.561], [-5.035, -12.589, -3.561], [-5.035, -10.071, -3.561], [-5.035, -7.553, -3.561], [-2.518, -7.553, -3.561], [-7.553, -11.33, -2.67], [-7.553, -8.812, -2.67], [-5.035, -11.33, -2.67], [-5.035, -8.812, -2.67], [-7.553, -13.848, -2.67], [-5.035, -13.848, -2.67], [-6.294, -13.848, -1.78], [-6.294, -11.33, -1.78], [-8.812, -13.848, -1.78], [-8.812, -11.33, -1.78], [-3.777, -8.812, -1.78], [-6.294, -8.812, -1.78], [-6.294, -12.589, -0.89], [-6.294, -10.071, -0.89], [-8.812, -12.589, -0.89], [-3.777, -10.071, -0.89], [-3.777, -7.553, -0.89], [-6.294, -7.553, -0.89], [-5.035, -15.106, 0.0], [-5.035, -12.589, 0.0], [-7.553, -15.106, 0.0], [-7.553, -12.589, 0.0], [-7.553, -10.071, 0.0], [-5.035, -10.071, 0.0], [-5.035, -13.848, 0.89], [-5.035, -11.33, 0.89], [-7.553, -13.848, 0.89], [-7.553, -11.33, 0.89], [-7.553, -8.812, 0.89], [-5.035, -8.812, 0.89], [-6.294, -8.812, 1.78], [-8.812, -13.848, 1.78], [-3.777, -8.812, 1.78], [-6.294, -13.848, 1.78], [-6.294, -11.33, 1.78], [-3.777, -11.33, 1.78], [-8.812, -15.106, 2.67], [-8.812, -12.589, 2.67], [-6.294, -15.106, 2.67], [-6.294, -12.589, 2.67], [-6.294, -10.071, 2.67], [-3.777, -10.071, 2.67], [-5.035, -10.071, 3.561], [-7.553, -15.106, 3.561], [-7.553, -10.071, 3.561], [-5.035, -15.106, 3.561], [-5.035, -12.589, 3.561], [-7.553, -12.589, 3.561], [-7.552, -8.814, 4.46], [-7.554, -11.331, 4.457], [-7.555, -13.846, 4.451], [-5.034, -11.329, 4.445], [-5.035, -8.812, 4.445], [-5.039, -13.844, 4.441], [-6.281, -11.328, 5.338], [-3.792, -8.812, 5.34], [-3.79, -11.328, 5.341], [-6.278, -8.812, 5.34], [-6.285, -13.847, 5.338], [-8.827, -13.846, 5.337], [-3.796, -10.069, 6.229], [-6.276, -10.07, 6.228], [-6.28, -12.586, 6.227], [-3.79, -7.552, 6.224], [-8.826, -12.588, 6.229], [-6.281, -7.553, 6.226], [-2.519, -7.552, 7.067], [-7.554, -10.069, 7.062], [-5.036, -12.587, 7.166], [-7.553, -12.59, 7.065], [-5.036, -10.072, 7.169], [-5.034, -7.552, 7.162], [-5.038, -13.844, 8.096], [-7.552, -8.812, 7.918], [-7.55, -11.328, 7.91], [-5.037, -11.329, 8.096], [-7.552, -13.842, 7.916], [-5.037, -8.81, 8.092], [-8.718, -13.846, 8.899], [-6.39, -13.845, 8.909], [-6.387, -8.813, 8.903], [-8.719, -11.332, 8.901], [-3.685, -8.81, 8.907], [-6.386, -11.33, 8.906], [-3.322, -12.592, 9.708], [-6.745, -7.555, 9.705], [-3.321, -7.552, 9.71], [-8.359, -10.072, 9.71], [-6.74, -12.587, 9.722], [-6.742, -10.07, 9.713], [-6.315, -7.552, 10.712], [-3.752, -7.553, 10.721], [-8.796, -12.595, 10.712], [-3.753, -10.072, 10.72], [-6.317, -10.065, 10.721], [-6.311, -12.586, 10.733], [-6.269, -15.098, 13.828], [-3.752, -10.565, 13.828], [-6.268, -12.079, 13.829], [-8.787, -13.587, 13.829], [-6.268, -9.058, 13.83], [-9.614, -15.101, 15.116], [-4.579, -12.079, 15.116], [-7.097, -10.569, 15.116], [-4.578, -9.059, 15.117], [-7.096, -13.59, 15.117], [-7.924, -15.103, 16.418], [-7.923, -9.06, 16.419], [-7.924, -12.082, 16.418], [-5.406, -13.592, 16.419], [-5.406, -10.571, 16.419], [-6.191, -12.079, 18.899], [-3.674, -10.568, 18.899], [-6.191, -9.058, 18.899], [-6.191, -15.1, 18.899], [-8.709, -13.59, 18.899], [-7.017, -13.59, 20.207], [-4.5, -12.079, 20.207], [-7.017, -10.568, 20.207], [-4.5, -9.058, 20.207], [-9.535, -15.1, 20.207], [-7.845, -12.08, 21.516], [-5.327, -10.57, 21.516], [-7.845, -9.059, 21.515], [-7.845, -15.102, 21.516], [-5.327, -13.591, 21.516]]}, "structure_relaxed_in_r2scan": {"lattice_angstrom": [[-5.035, 0.0, 0.0], [-5.035, -15.106, 0.0], [1.098, 3.251, 39.573]], "species": ["Ta", "Ta", "Ta", "Ta", "Ta", "C", "C", "C", "C", "C", "Ta", "Ta", "Ta", "Ta", "Ta", "H", "H", "H", "H", "H", "H", "C", "C", "C", "C", "C", "C", "C", "C", "C", "C", "C", "C", "C", "C", "C", "C", "C", "C", "C", "C", "C", "C", "C", "C", "C", "C", "C", "C", "C", "C", "C", "C", "C", "C", "C", "C", "C", "C", "C", "C", "C", "C", "C", "C", "C", "C", "C", "C", "C", "C", "C", "C", "C", "C", "C", "C", "C", "C", "C", "C", "C", "C", "C", "C", "C", "C", "C", "C", "C", "C", "C", "C", "C", "C", "C", "C", "C", "C", "C", "C", "C", "C", "C", "C", "C", "C", "C", "C", "C", "C", "C", "C", "C", "C", "C", "C", "C", "C", "C", "C", "C", "C", "C", "C", "C", "C", "C", "C", "C", "C", "C", "C", "C", "C", "C", "C", "C", "C", "C", "C", "C", "C", "C", "C", "C", "C", "C", "C", "C", "C", "C", "C", "H", "H", "H", "H", "H", "H", "Ta", "Ta", "Ta", "Ta", "Ta", "C", "C", "C", "C", "C", "Ta", "Ta", "Ta", "Ta", "Ta", "Ta", "Ta", "Ta", "Ta", "Ta", "C", "C", "C", "C", "C", "Ta", "Ta", "Ta", "Ta", "Ta", "Ta", "Ta", "Ta", "Ta", "Ta", "C", "C", "C", "C", "C", "Ta", "Ta", "Ta", "Ta", "Ta", "H", "H", "H", "H", "H", "H", "C", "C", "C", "C", "C", "C", "C", "C", "C", "C", "C", "C", "C", "C", "C", "C", "C", "C", "C", "C", "C", "C", "C", "C", "C", "C", "C", "C", "C", "C", "C", "C", "C", "C", "C", "C", "C", "C", "C", "C", "C", "C", "C", "C", "C", "C", "C", "C", "C", "C", "C", "C", "C", "C", "C", "C", "C", "C", "C", "C", "C", "C", "C", "C", "C", "C", "C", "C", "C", "C", "C", "C", "C", "C", "C", "C", "C", "C", "C", "C", "C", "C", "C", "C", "C", "C", "C", "C", "C", "C", "C", "C", "C", "C", "C", "C", "C", "C", "C", "C", "C", "C", "C", "C", "C", "C", "C", "C", "C", "C", "C", "C", "C", "C", "C", "C", "C", "C", "C", "C", "C", "C", "C", "C", "C", "C", "C", "C", "C", "C", "C", "C", "H", "H", "H", "H", "H", "H", "Ta", "Ta", "Ta", "Ta", "Ta", "C", "C", "C", "C", "C", "Ta", "Ta", "Ta", "Ta", "Ta", "Ta", "Ta", "Ta", "Ta", "Ta", "C", "C", "C", "C", "C", "Ta", "Ta", "Ta", "Ta", "Ta"], "cartesian_positions_angstrom": [[-2.165, -0.235, -15.541], [-4.682, -4.767, -15.542], [-2.165, -3.256, -15.541], [-2.165, -6.278, -15.541], [-4.682, -1.746, -15.542], [-2.996, -4.765, -14.258], [-0.479, -0.233, -14.26], [-2.996, -1.744, -14.258], [-5.514, -6.276, -14.26], [-5.514, -3.254, -14.26], [-6.348, -4.761, -12.985], [-3.834, -0.23, -12.986], [-3.834, -6.272, -12.984], [-1.313, -1.74, -12.984], [-3.834, -3.251, -12.985], [-3.748, -6.296, -9.839], [-3.749, -3.783, -9.834], [-6.313, -3.778, -9.842], [-6.312, -6.295, -9.848], [-3.755, -1.262, -9.833], [-1.282, -1.26, -9.834], [-6.739, -3.78, -8.832], [-3.32, -6.296, -8.829], [-3.322, -3.779, -8.824], [-3.329, -1.258, -8.823], [-6.738, -6.296, -8.838], [-1.71, -1.264, -8.824], [-3.686, 0.004, -8.02], [-1.347, -0.003, -8.02], [-1.347, -2.523, -8.02], [-3.686, -2.52, -8.018], [-6.384, -5.039, -8.024], [-3.687, -5.04, -8.02], [-2.518, 0.002, -7.028], [-2.516, -2.52, -7.028], [-5.036, -5.037, -7.213], [-2.515, -5.036, -7.03], [-7.552, -7.553, -7.03], [-5.034, -2.518, -7.21], [-2.518, -1.259, -6.181], [-2.518, -3.779, -6.177], [-5.032, -6.295, -6.285], [-2.516, -6.295, -6.179], [-5.035, -3.778, -6.285], [-5.037, -1.259, -6.285], [-3.789, -1.258, -5.342], [-1.248, -1.26, -5.34], [-3.79, -3.775, -5.339], [-1.245, -3.777, -5.339], [-3.787, -6.294, -5.339], [-6.279, -6.295, -5.34], [-1.245, -2.518, -4.45], [-3.791, -0.001, -4.45], [-3.79, -5.035, -4.45], [-3.791, -2.515, -4.45], [-1.245, -0.002, -4.45], [-6.281, -5.036, -4.451], [-5.036, -5.036, -3.561], [-5.036, -2.518, -3.561], [-2.518, -5.036, -3.561], [-2.518, -2.518, -3.561], [-2.518, 0.0, -3.561], [0.0, 0.0, -3.561], [-5.036, -3.777, -2.67], [-5.036, -1.259, -2.67], [-2.518, -3.777, -2.67], [-2.518, -1.259, -2.67], [-5.036, -6.294, -2.67], [-2.518, -6.294, -2.67], [-3.777, -6.294, -1.78], [-3.777, -3.777, -1.78], [-6.294, -6.294, -1.78], [-6.294, -3.777, -1.78], [-1.259, -1.259, -1.78], [-3.777, -1.259, -1.78], [-3.777, -5.036, -0.89], [-3.777, -2.518, -0.89], [-6.294, -5.036, -0.89], [-1.259, -2.518, -0.89], [-1.259, 0.0, -0.89], [-3.777, 0.0, -0.89], [-2.518, -7.553, 0.0], [-2.518, -5.036, 0.0], [-5.036, -7.553, 0.0], [-5.036, -5.036, 0.0], [-5.036, -2.518, 0.0], [-2.518, -2.518, 0.0], [-2.518, -6.294, 0.89], [-2.518, -3.777, 0.89], [-5.036, -6.294, 0.89], [-5.036, -3.777, 0.89], [-5.036, -1.259, 0.89], [-2.518, -1.259, 0.89], [-3.777, -1.259, 1.78], [-6.294, -6.294, 1.78], [-1.259, -1.259, 1.78], [-3.777, -6.294, 1.78], [-3.777, -3.777, 1.78], [-1.259, -3.777, 1.78], [-6.294, -7.553, 2.67], [-6.294, -5.036, 2.67], [-3.777, -7.553, 2.67], [-3.777, -5.036, 2.67], [-3.777, -2.518, 2.67], [-1.259, -2.518, 2.67], [-2.518, -2.518, 3.561], [-5.036, -7.553, 3.561], [-5.036, -2.518, 3.561], [-2.518, -7.553, 3.561], [-2.518, -5.036, 3.561], [-5.036, -5.036, 3.561], [-5.036, -1.259, 4.446], [-5.036, -3.777, 4.445], [-5.036, -6.294, 4.444], [-2.516, -3.776, 4.457], [-2.518, -1.259, 4.456], [-2.518, -6.295, 4.455], [-3.791, -3.78, 5.341], [-1.245, -1.258, 5.342], [-1.243, -3.777, 5.343], [-3.791, -1.259, 5.341], [-3.792, -6.294, 5.34], [-6.28, -6.295, 5.34], [-1.248, -2.517, 6.23], [-3.79, -2.519, 6.228], [-3.792, -5.037, 6.232], [-1.244, 0.0, 6.232], [-6.281, -5.037, 6.231], [-3.794, -0.001, 6.23], [-0.001, -0.002, 7.181], [-5.036, -2.521, 7.174], [-2.518, -5.034, 7.069], [-5.037, -5.034, 7.178], [-2.52, -2.517, 7.07], [-2.519, -0.0, 7.065], [-2.518, -6.294, 7.918], [-5.038, -1.264, 8.104], [-5.036, -3.776, 8.106], [-2.518, -3.776, 7.921], [-5.035, -6.294, 8.103], [-2.517, -1.257, 7.919], [-6.384, -6.293, 8.909], [-3.687, -6.289, 8.912], [-3.687, -1.262, 8.908], [-6.385, -3.774, 8.913], [-1.35, -1.26, 8.913], [-3.687, -3.773, 8.912], [-1.709, -5.035, 9.718], [-3.324, -0.002, 9.713], [-1.707, -0.001, 9.722], [-6.742, -2.517, 9.724], [-3.328, -5.03, 9.722], [-3.326, -2.516, 9.722], [-3.749, -0.002, 10.723], [-1.278, -0.001, 10.732], [-6.319, -5.031, 10.727], [-1.28, -2.515, 10.734], [-3.751, -2.52, 10.732], [-3.756, -5.034, 10.731], [-3.745, -7.548, 13.901], [-1.224, -3.016, 13.903], [-3.745, -4.527, 13.902], [-6.259, -6.037, 13.903], [-3.745, -1.505, 13.903], [-7.098, -7.544, 15.176], [-2.062, -4.522, 15.176], [-4.579, -3.012, 15.178], [-2.062, -1.501, 15.176], [-4.579, -6.033, 15.178], [-5.412, -7.542, 16.46], [-5.412, -1.499, 16.46], [-5.412, -4.52, 16.46], [-2.893, -6.031, 16.459], [-2.893, -3.01, 16.46], [-3.668, -4.531, 18.956], [-1.15, -3.02, 18.956], [-3.668, -1.509, 18.956], [-3.668, -7.552, 18.956], [-6.186, -6.041, 18.956], [-4.498, -6.04, 20.245], [-1.981, -4.529, 20.245], [-4.498, -3.018, 20.245], [-1.981, -1.508, 20.245], [-7.016, -7.55, 20.245], [-5.329, -4.527, 21.535], [-2.811, -3.016, 21.535], [-5.329, -1.506, 21.535], [-5.329, -7.548, 21.535], [-2.811, -6.038, 21.535], [-4.682, -7.789, -15.542], [-7.2, -12.32, -15.541], [-4.682, -10.81, -15.542], [-4.682, -13.831, -15.542], [-7.2, -9.299, -15.541], [-5.514, -12.319, -14.26], [-2.996, -7.786, -14.258], [-5.514, -9.297, -14.26], [-8.031, -13.829, -14.258], [-8.032, -10.808, -14.258], [-8.87, -12.314, -12.986], [-6.348, -7.783, -12.986], [-6.348, -13.826, -12.983], [-3.834, -9.293, -12.985], [-6.348, -10.804, -12.984], [-6.32, -13.846, -9.83], [-6.321, -11.329, -9.837], [-8.793, -11.326, -9.844], [-8.792, -13.845, -9.84], [-6.321, -8.814, -9.839], [-3.757, -8.807, -9.84], [-8.366, -11.33, -8.835], [-6.747, -13.846, -8.819], [-6.748, -11.325, -8.826], [-6.747, -8.81, -8.829], [-8.366, -13.844, -8.831], [-3.329, -8.811, -8.83], [-6.384, -7.552, -8.023], [-3.688, -7.552, -8.021], [-3.685, -10.072, -8.024], [-6.383, -10.067, -8.02], [-8.722, -12.586, -8.021], [-6.383, -12.583, -8.019], [-5.037, -7.553, -7.213], [-5.033, -10.072, -7.216], [-7.554, -12.588, -7.029], [-5.034, -12.586, -7.212], [-10.069, -15.106, -7.211], [-7.553, -10.07, -7.029], [-5.036, -8.814, -6.288], [-5.034, -11.328, -6.284], [-7.553, -13.846, -6.177], [-5.036, -13.846, -6.285], [-7.551, -11.329, -6.178], [-7.554, -8.811, -6.179], [-6.282, -8.811, -5.343], [-3.791, -8.812, -5.341], [-6.28, -11.328, -5.338], [-3.787, -11.331, -5.339], [-6.281, -13.849, -5.339], [-8.825, -13.848, -5.339], [-3.791, -10.07, -4.451], [-6.28, -7.554, -4.451], [-6.281, -12.589, -4.451], [-6.28, -10.068, -4.451], [-3.791, -7.554, -4.451], [-8.826, -12.59, -4.45], [-7.553, -12.589, -3.561], [-7.553, -10.071, -3.561], [-5.035, -12.589, -3.561], [-5.035, -10.071, -3.561], [-5.035, -7.553, -3.561], [-2.518, -7.553, -3.561], [-7.553, -11.33, -2.67], [-7.553, -8.812, -2.67], [-5.035, -11.33, -2.67], [-5.035, -8.812, -2.67], [-7.553, -13.848, -2.67], [-5.035, -13.848, -2.67], [-6.294, -13.848, -1.78], [-6.294, -11.33, -1.78], [-8.812, -13.848, -1.78], [-8.812, -11.33, -1.78], [-3.777, -8.812, -1.78], [-6.294, -8.812, -1.78], [-6.294, -12.589, -0.89], [-6.294, -10.071, -0.89], [-8.812, -12.589, -0.89], [-3.777, -10.071, -0.89], [-3.777, -7.553, -0.89], [-6.294, -7.553, -0.89], [-5.035, -15.106, 0.0], [-5.035, -12.589, 0.0], [-7.553, -15.106, 0.0], [-7.553, -12.589, 0.0], [-7.553, -10.071, 0.0], [-5.035, -10.071, 0.0], [-5.035, -13.848, 0.89], [-5.035, -11.33, 0.89], [-7.553, -13.848, 0.89], [-7.553, -11.33, 0.89], [-7.553, -8.812, 0.89], [-5.035, -8.812, 0.89], [-6.294, -8.812, 1.78], [-8.812, -13.848, 1.78], [-3.777, -8.812, 1.78], [-6.294, -13.848, 1.78], [-6.294, -11.33, 1.78], [-3.777, -11.33, 1.78], [-8.812, -15.106, 2.67], [-8.812, -12.589, 2.67], [-6.294, -15.106, 2.67], [-6.294, -12.589, 2.67], [-6.294, -10.071, 2.67], [-3.777, -10.071, 2.67], [-5.035, -10.071, 3.561], [-7.553, -15.106, 3.561], [-7.553, -10.071, 3.561], [-5.035, -15.106, 3.561], [-5.035, -12.589, 3.561], [-7.553, -12.589, 3.561], [-7.553, -8.812, 4.455], [-7.553, -11.33, 4.457], [-7.553, -13.847, 4.456], [-5.036, -11.33, 4.446], [-5.036, -8.812, 4.444], [-5.036, -13.848, 4.446], [-6.279, -11.33, 5.342], [-3.792, -8.81, 5.34], [-3.792, -11.327, 5.341], [-6.279, -8.812, 5.34], [-6.28, -13.848, 5.341], [-8.826, -13.849, 5.341], [-3.791, -10.068, 6.231], [-6.279, -10.071, 6.231], [-6.282, -12.59, 6.231], [-3.792, -7.552, 6.231], [-8.826, -12.588, 6.227], [-6.28, -7.554, 6.23], [-2.518, -7.552, 7.068], [-7.552, -10.071, 7.068], [-5.034, -12.587, 7.174], [-7.555, -12.589, 7.069], [-5.035, -10.072, 7.178], [-5.036, -7.553, 7.177], [-5.038, -13.845, 8.103], [-7.553, -8.812, 7.918], [-7.552, -11.33, 7.919], [-5.036, -11.331, 8.105], [-7.551, -13.85, 7.917], [-5.034, -8.812, 8.103], [-8.722, -13.849, 8.906], [-6.385, -13.849, 8.913], [-6.384, -8.81, 8.909], [-8.722, -11.333, 8.91], [-3.686, -8.81, 8.911], [-6.385, -11.331, 8.913], [-3.324, -12.592, 9.716], [-6.743, -7.551, 9.716], [-3.327, -7.549, 9.717], [-8.36, -10.072, 9.713], [-6.74, -12.59, 9.723], [-6.742, -10.07, 9.717], [-6.318, -7.552, 10.726], [-3.755, -7.549, 10.726], [-8.784, -12.588, 10.726], [-3.752, -10.068, 10.723], [-6.315, -10.074, 10.726], [-6.313, -12.593, 10.732], [-6.26, -15.101, 13.902], [-3.745, -10.569, 13.902], [-6.26, -12.08, 13.903], [-8.78, -13.59, 13.903], [-6.259, -9.059, 13.903], [-9.615, -15.097, 15.178], [-4.58, -12.075, 15.178], [-7.097, -10.565, 15.176], [-4.579, -9.054, 15.178], [-7.097, -13.586, 15.176], [-7.929, -15.095, 16.46], [-7.929, -9.052, 16.459], [-7.929, -12.074, 16.46], [-5.412, -13.584, 16.46], [-5.412, -10.563, 16.46], [-6.186, -12.084, 18.956], [-3.668, -10.573, 18.956], [-6.186, -9.063, 18.956], [-6.186, -15.105, 18.956], [-8.703, -13.594, 18.956], [-7.016, -13.593, 20.245], [-4.498, -12.082, 20.245], [-7.016, -10.571, 20.245], [-4.498, -9.061, 20.245], [-9.534, -15.103, 20.245], [-7.847, -12.08, 21.535], [-5.329, -10.57, 21.535], [-7.847, -9.059, 21.535], [-7.847, -15.101, 21.535], [-5.329, -13.591, 21.535]]}}], "notes_on_the_results": {"notes": ["at hole barriers under 0.59 eV the Fermi level is inside r²SCAN's own valence band, whose holes may hold the barrier up"]}, "run_times": ["structure search with the learned potential PET-MAD (189 atoms): 847 s on 16 vCPUs (Intel Xeon).", "r²SCAN relaxation in our DFT code (189 atoms): 397 s on 16 vCPUs (Intel Xeon).", "relaxation with the learned potential PET-MAD (378 atoms): 77 s on 16 vCPUs (Intel Xeon).", "r²SCAN relaxation in our DFT code (378 atoms): 1,262 s on 16 vCPUs (Intel Xeon).", "r²SCAN single point in our DFT code (378 atoms): 1,220 s on 16 vCPUs (Intel Xeon)."]}